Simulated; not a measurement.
{"formula": "Sc2CrMn3", "space_group": "C2", "property": "electric field gradients and quadrupole couplings", "method": {"name": "r²SCAN", "program": "dft", "known_error": "In our tests on 74 crystals, none a known magnet or with a U, 83 quadrupole couplings lay typically 10% from the measured ones, but small ones can be far off, and in four salts with nearly degenerate d orbitals Fe's Mössbauer splittings were mostly 1.6 to 3 times too large."}, "notes": ["The gradients are for atoms at rest. Vzz is the tensor's principal value of largest size. A coupling is the size of eQVzz/h, for the isotope's tabulated quadrupole moment Q (Stone, IAEA, INDC(NDS)-0833, 2021). A site's number counts its element's sites in the structure's order.", "The gradients are those of the magnetic state, whose order, uneven filling of the orbitals or slight distortion can give a site a gradient or an asymmetry that the structure's symmetry forbids. Where it makes a site's atoms differ, the largest is given. An NQR line leaves out the hyperfine field of that order, which would split it.", "The remaining notes are on the crystal's structure and ground state.", "r²SCAN puts the magnetic metals Cr, Fe and Co too low in energy beside many of their compounds, so one that has been made can seem unstable, most of all where that element is among its competing phases.", "A non-collinear magnetic order, of which none was calculated, may be lower.", "r²SCAN can give a metal moments that are too large, or that the real one lacks, and can choose the wrong order.", "r²SCAN's large moments on Mn made several metals' volumes over 5% too large in our tests."], "caution": "Some of these results are doubtful; see the notes after them.", "values": {"sites": {"Sc": {"Vzz_1e21_V_per_m2": 0.7, "asymmetry": 0.69, "Vzz_axis": "at 84° to its shortest bond (to Cr)", "isotope": "45Sc", "quadrupole_coupling_size_MHz": 3.75, "highest_NQR_line_MHz": 0.762}, "Cr": {"Vzz_1e21_V_per_m2": -2.07, "asymmetry": 0.09, "isotope": "53Cr", "quadrupole_coupling_size_MHz": 7.52, "highest_NQR_line_MHz": 3.77}, "Mn1": {"Vzz_1e21_V_per_m2": -1.84, "asymmetry": 0.81, "isotope": "55Mn", "quadrupole_coupling_size_MHz": 14.7, "highest_NQR_line_MHz": 4.01}, "Mn2": {"Vzz_1e21_V_per_m2": -2.32, "asymmetry": 0.7, "isotope": "55Mn", "quadrupole_coupling_size_MHz": 18.5, "highest_NQR_line_MHz": 5.15}}}, "structure": {"cell": {"a": 9.231, "b": 5.268, "c": 5.281, "beta": 124.8}, "sites": [["Sc", "4c", 0.1254, 0, 0.8724], ["Cr", "2a", 0, 0.4747, 0], ["Mn", "2b", 0, 0.5113, 0.5], ["Mn", "4c", 0.2468, 0.245, 0.4779]], "relaxed_in": "r²SCAN", "starting_structure": "a calculated one from the Alexandria database"}, "ground_state": {"method": "r²SCAN", "program": "dft", "energy_above_hull_meV_per_atom": 18, "magnetic_order": "antiferromagnetic"}, "notes_on_the_results": {"notes": ["At Cr, Mn1 and Mn2, a coarser mesh of k-points may change the gradient by up to a quarter, or by 0.04 × 10²¹ V/m² where it is small.", "Where the asymmetry is near 1, Vzz's sign and axis say little.", "The remaining notes are on the crystal's structure and ground state.", "The crystal's relaxation began in space group R-3m with 6 atoms in the primitive cell, and didn't keep that symmetry."]}, "run_times": {"this_property": ["r²SCAN single point with electric field gradients, 2 runs (12 atoms, spin-polarised): 64 s (420 k-points) and 1.8 min (864 k-points) on 16 vCPUs (AMD EPYC)."]}}